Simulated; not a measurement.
{"material": "Zn on CdZnTe₂(001)", "family": "semiconductors under one contact", "design": {"semiconductor": "CdZnTe2", "face": "(001)", "contact": "Zn"}, "name": "Zn on CdZnTe₂(001)", "semiconductor": "CdZnTe2", "semiconductor_face": "(001)", "contact": "Zn", "contact_structure": "hcp", "contact_space_group": "P6_3/mmc", "spin": "none, so any magnetic order is left out", "terminating_element": null, "segregated_element": null, "method": "Periodic cells of alternating semiconductor and contact, each with two interfaces and its own orientation of the contact, which takes the strain. The learned potential PET-MAD chose each cell's endings and arrangement. Our DFT code then relaxed all but the semiconductor's middle in r²SCAN (PAW, 480 eV). A barrier joins r²SCAN's Fermi level to the bulk's HSE06 band edges through the electrostatic potential in that middle, with spin–orbit coupling in the valence edge. It and the interface energy are means of the cell's two interfaces. The interface energy is against the bulk semiconductor and the strained contact, whose strain energy is r²SCAN's, at the chemical potentials given, which are in the middle of any range that is left free, and against the pure element for any added atoms. What any stress in that crystal adds to their difference is taken out. The comparison with measurements doesn't test that strain energy. The interface energy with no reservoir has each cell at the potentials that favour it least, of those that the two crystals allow with the difference between the two mixed elements held as given. A relaxation has settled once its forces are under 0.12 eV/Å and the next step promises under 0.03 eV, or once they are under 0.35 eV/Å and two steps have gained under 0.03 eV.", "check_against_measurements": {"summary": "The calculated electron barriers were compared with 84 published values, for cleanly laid metals and a few silicides on 16 semiconductors, and their difference between two semiconductors under one contact was 0.42 eV off (root mean square), or 0.38 eV without two partly finished cases. Diamond, SiC, GaN and ZnO were then set aside, as their barriers had been 0.6 to 1.2 eV off in separate checks of changing the contact, and on the other eleven it was 0.30 eV off, against 0.58 eV for predicting none, with barriers that were 0.16 eV too low on average, and nearly 0.4 eV on ZnS, ZnTe and CdTe. The difference between two contacts on one III–V crystal was worse than predicting none, and so was that between two nitrides or other such compounds on Si or Ge. On Ge, counting a later comparison, six of the seven contacts that were calculated under 0.35 eV measure 0.49 to 0.60. The ordered alloys, InAs, GaSb, AlSb, AlP, BP, BAs, BeTe, CdSe, the polar faces of CdS, compound contacts on any of these but Si and Ge, hole barriers, interface energies and the effect of changing the face are unchecked.", "properties": {"electron barrier": {"bar": "missed, with an error in a change of 0.42 eV, against a bar of 0.40 and 1.50 for predicting no change, once two partly finished cases are counted", "least_change_taken_as_resolved": "0.45 eV"}}, "failed": {"a barrier's change between two contacts on one III–V crystal": "an error in a change of 0.22 eV, against a bar of 0.40 and 0.17 for predicting no change", "a barrier's change between two nitrides or other such compounds on Si or Ge": "an error in a change of 0.36 eV, against a bar of 0.40 and 0.26 for predicting no change"}}, "notes": ["every interface is clean and at 0 K; the search lets the outer 3 to 4 Å of each crystal mix, which for a reactive metal can take up most or all of the contact, as that may be only 11 Å thick", "the search is short and can miss the lowest arrangement, and the barriers have no image lowering or band bending", "the k-mesh is shifted to leave out the zone's centre, so states at a band's very edge aren't sampled; a negative barrier means that the Fermi level lies in the band, and its size is rough", "VASP supplied the band edges' small steps from the k-mesh to the true extrema, and the spin–orbit shift", "the two mixed elements' chemical potentials differ as the energies of formation of CdTe and ZnTe do, or as nearly as the contact allows", "CdZnTe₂ is an ordered crystal, which stands for the alloy with equal parts", "a parent compound's calculated gap is 0.2 to 0.4 eV too narrow, so this crystal's is probably narrower than the real alloy's"], "caution": "Some of these results are doubtful; see the notes after them.", "electron_barrier_eV": 0.41, "hole_barrier_eV": 1.07, "hse06_band_gap_eV": 1.48, "interface_energy_J_per_m2": 0.47, "interface_energy_with_no_reservoir_J_per_m2": 0.47, "values_are": "means over the cells", "cells_without_a_result": 0, "barrier_standard_error_eV": 0.07, "barrier_standard_error_is": "from the 0.14 eV by which such a contact's cells usually scatter", "chemical_potentials_against_the_elements_eV": {"Cd": 0.0, "Zn": 0.0, "Te": -1.11}, "cells": [{"contact_face": "(0001)", "contact_strains_percent": [2.0, -1.8], "area_angstrom2": 119.8, "formula": "Cd30Te48Zn164", "electron_barrier_eV": 0.33, "hole_barrier_eV": 1.15, "interface_energy_J_per_m2": 0.45, "k_mesh": [4, 2, 1], "largest_force_eV_per_angstrom": 0.04, "relaxation_settled": true, "thickest_mixed_layer_angstrom": 0.0, "contact_atoms": 140, "contact_atoms_over_3.6_angstrom_from_the_semiconductors": 102, "structure_from_the_learned_potential": {"lattice_angstrom": [[8.936, 0.0, 0.0], [0.0, 13.403, 0.0], [1.85, 4.989, 44.753]], "species": ["Zn", "Zn", "Zn", "Zn", "Zn", "Zn", "Zn", "Zn", "Zn", "Zn", "Zn", "Zn", "Zn", "Zn", "Zn", "Zn", "Zn", "Zn", "Zn", "Zn", "Zn", "Zn", "Zn", "Zn", "Zn", "Zn", "Zn", "Zn", "Zn", "Zn", "Zn", "Zn", "Zn", "Zn", "Zn", "Zn", "Zn", "Zn", "Zn", "Zn", "Cd", "Cd", "Cd", "Cd", "Cd", "Cd", "Te", "Te", "Te", "Te", "Te", "Te", "Zn", "Zn", "Zn", "Zn", "Zn", "Zn", "Te", "Te", "Te", "Te", "Te", "Te", "Cd", "Cd", "Cd", "Cd", "Cd", "Cd", "Te", "Te", "Te", "Te", "Te", "Te", "Zn", "Zn", "Zn", "Zn", "Zn", "Zn", "Te", "Te", "Te", "Te", "Te", "Te", "Cd", "Cd", "Cd", "Cd", "Cd", "Cd", "Te", "Te", "Te", "Te", "Te", "Te", "Zn", "Zn", "Zn", "Zn", "Zn", "Zn", "Te", "Te", "Te", "Te", "Te", "Te", "Cd", "Cd", "Cd", "Cd", "Cd", "Cd", "Te", "Te", "Te", "Te", "Te", "Te", "Zn", "Zn", "Zn", "Zn", "Zn", "Zn", "Te", "Te", "Te", "Te", "Te", "Te", "Cd", "Cd", "Cd", "Cd", "Cd", "Cd", "Zn", "Zn", "Zn", "Zn", "Zn", "Zn", "Zn", "Zn", "Zn", "Zn", "Zn", "Zn", "Zn", "Zn", "Zn", "Zn", "Zn", "Zn", "Zn", "Zn", "Zn", "Zn", "Zn", "Zn", "Zn", "Zn", "Zn", "Zn", "Zn", "Zn", "Zn", "Zn", "Zn", "Zn", "Zn", "Zn", "Zn", "Zn", "Zn", "Zn", "Zn", "Zn", "Zn", "Zn", "Zn", "Zn", "Zn", "Zn", "Zn", "Zn", "Zn", "Zn", "Zn", "Zn", "Zn", "Zn", "Zn", "Zn", "Zn", "Zn", "Zn", "Zn", "Zn", "Zn", "Zn", "Zn", "Zn", "Zn", "Zn", "Zn", "Zn", "Zn", "Zn", "Zn", "Zn", "Zn", "Zn", "Zn", "Zn", "Zn", "Zn", "Zn", "Zn", "Zn", "Zn", "Zn", "Zn", "Zn", "Zn", "Zn", "Zn", "Zn", "Zn", "Zn", "Zn", "Zn", "Zn", "Zn", "Zn", "Zn"], "cartesian_positions_angstrom": [[8.63, 13.322, -16.002], [8.609, 5.28, -15.837], [4.141, 5.278, -15.837], [4.163, 13.323, -16.0], [8.606, 7.968, -15.86], [4.137, 7.97, -15.862], [8.592, 10.64, -15.765], [4.129, 2.579, -15.701], [4.123, 10.639, -15.767], [8.595, 2.578, -15.7], [1.924, 1.221, -15.78], [6.393, 1.221, -15.78], [6.38, 9.283, -15.674], [1.904, 6.623, -15.829], [6.372, 6.624, -15.829], [1.912, 3.947, -15.667], [1.912, 11.99, -15.774], [6.38, 11.989, -15.773], [6.381, 3.949, -15.666], [1.914, 9.284, -15.671], [1.093, 2.603, -13.453], [5.561, 2.603, -13.454], [3.391, 6.609, -13.549], [5.546, 10.618, -13.472], [1.08, 10.617, -13.47], [7.857, 6.611, -13.545], [7.856, 12.014, -13.423], [3.386, 12.012, -13.423], [3.386, 1.212, -13.392], [5.553, 7.99, -13.365], [1.087, 7.986, -13.367], [7.853, 1.214, -13.39], [1.108, 5.253, -13.332], [3.356, 3.951, -13.215], [5.574, 5.254, -13.33], [7.805, 9.286, -13.184], [5.606, 13.311, -13.352], [7.824, 3.955, -13.212], [3.336, 9.285, -13.164], [1.138, 13.313, -13.348], [2.253, 2.346, -11.044], [6.712, 11.029, -11.064], [6.686, 6.746, -11.091], [2.245, 11.029, -11.059], [2.22, 6.762, -11.092], [6.722, 2.342, -11.044], [8.94, 11.164, -9.313], [8.918, 6.705, -9.336], [4.475, 11.165, -9.309], [4.45, 6.704, -9.334], [0.01, 2.233, -9.298], [4.482, 2.234, -9.301], [0.004, -0.007, -7.815], [8.937, 4.475, -7.821], [8.935, 8.931, -7.821], [4.472, 13.399, -7.814], [4.469, 4.474, -7.82], [4.467, 8.931, -7.82], [6.702, 0.0, -6.376], [6.702, 4.468, -6.376], [6.702, 8.936, -6.376], [2.234, 13.403, -6.376], [2.234, 4.468, -6.376], [2.234, 8.936, -6.376], [6.702, 11.169, -4.653], [6.702, 2.234, -4.653], [6.702, 6.702, -4.653], [2.234, 11.169, -4.653], [2.234, 2.234, -4.653], [2.234, 6.702, -4.653], [0.0, 11.169, -2.929], [8.936, 2.234, -2.929], [0.0, 6.702, -2.929], [4.468, 11.169, -2.929], [4.468, 2.234, -2.929], [4.468, 6.702, -2.929], [0.0, 0.0, -1.464], [8.936, 4.468, -1.464], [8.936, 8.936, -1.464], [4.468, 13.403, -1.464], [4.468, 4.468, -1.464], [4.468, 8.936, -1.464], [6.702, 0.0, 0.0], [6.702, 4.468, 0.0], [6.702, 8.936, 0.0], [2.234, 13.403, 0.0], [2.234, 4.468, 0.0], [2.234, 8.936, 0.0], [6.702, 11.169, 1.724], [6.702, 2.234, 1.724], [6.702, 6.702, 1.724], [2.234, 11.169, 1.724], [2.234, 2.234, 1.724], [2.234, 6.702, 1.724], [0.0, 11.169, 3.447], [8.936, 2.234, 3.447], [0.0, 6.702, 3.447], [4.468, 11.169, 3.447], [4.468, 2.234, 3.447], [4.468, 6.702, 3.447], [0.0, 0.0, 4.912], [8.936, 4.468, 4.912], [8.936, 8.936, 4.912], [4.468, 13.403, 4.912], [4.468, 4.468, 4.912], [4.468, 8.936, 4.912], [6.702, 0.0, 6.376], [6.702, 4.468, 6.376], [6.702, 8.936, 6.376], [2.234, 13.403, 6.376], [2.234, 4.468, 6.376], [2.234, 8.936, 6.376], [6.708, 11.168, 8.093], [6.705, 2.234, 8.075], [6.712, 6.704, 8.093], [2.24, 11.168, 8.093], [2.236, 2.234, 8.075], [2.243, 6.704, 8.093], [4.469, 2.225, 9.796], [8.936, 2.226, 9.797], [8.94, 11.153, 9.835], [4.475, 6.706, 9.836], [4.472, 11.154, 9.834], [0.008, 6.707, 9.836], [4.463, 4.451, 11.238], [-0.004, 4.452, 11.238], [8.924, 13.402, 11.244], [4.456, 13.403, 11.244], [0.035, 8.931, 11.307], [4.503, 8.93, 11.306], [6.691, 4.414, 12.726], [2.223, 4.415, 12.727], [2.216, 0.03, 12.734], [6.684, 0.03, 12.733], [6.741, 8.93, 12.808], [2.274, 8.932, 12.808], [2.28, 6.625, 14.488], [6.747, 6.624, 14.488], [6.413, 2.228, 14.538], [1.947, 2.228, 14.539], [6.731, 11.23, 14.507], [2.27, 11.23, 14.507], [2.995, 12.985, 16.765], [7.464, 12.985, 16.767], [5.206, 3.607, 16.779], [2.996, 4.915, 16.751], [5.208, 0.889, 16.79], [0.738, 3.606, 16.78], [0.74, 0.89, 16.79], [7.463, 4.915, 16.751], [0.73, 6.266, 16.75], [5.198, 6.266, 16.751], [0.732, 11.638, 16.779], [5.199, 11.638, 16.78], [5.223, 8.951, 16.951], [0.756, 8.951, 16.951], [7.483, 7.658, 16.906], [3.015, 7.657, 16.906], [7.497, 2.25, 17.048], [7.485, 10.248, 16.932], [3.016, 10.247, 16.933], [3.03, 2.25, 17.049], [3.784, 6.272, 19.117], [8.251, 6.272, 19.118], [6.005, 12.982, 19.165], [1.537, 12.981, 19.166], [6.009, 4.908, 19.138], [3.78, 11.619, 19.149], [5.992, 2.245, 19.307], [1.576, 7.616, 19.236], [6.044, 7.616, 19.236], [1.541, 4.909, 19.138], [1.525, 2.245, 19.309], [8.248, 11.619, 19.15], [6.039, 10.275, 19.248], [1.571, 10.275, 19.25], [8.243, 0.902, 19.39], [3.774, 0.902, 19.389], [8.249, 3.586, 19.397], [3.781, 3.586, 19.398], [8.315, 8.941, 19.567], [3.848, 8.941, 19.57], [2.923, 10.269, 21.688], [7.39, 10.268, 21.687], [5.197, 11.592, 21.47], [2.972, 12.95, 21.603], [0.73, 11.593, 21.473], [7.439, 12.949, 21.602], [5.222, 0.896, 21.748], [2.984, 2.24, 21.799], [0.753, 0.896, 21.754], [7.452, 2.239, 21.799], [5.218, 3.595, 21.762], [2.956, 4.948, 21.573], [0.749, 3.595, 21.762], [7.424, 4.949, 21.572], [5.184, 6.3, 21.432], [2.912, 7.62, 21.697], [0.716, 6.3, 21.432], [7.38, 7.621, 21.698], [5.15, 8.927, 22.098], [0.682, 8.928, 22.094], [3.805, 8.924, 24.449], [8.274, 8.924, 24.45], [6.064, 10.283, 24.207], [3.819, 11.595, 23.871], [1.596, 10.282, 24.204], [8.287, 11.595, 23.87], [6.04, 12.939, 24.032], [3.788, 0.864, 24.249], [1.572, 12.939, 24.038], [8.255, 0.864, 24.257], [6.019, 2.219, 24.191], [3.786, 3.575, 24.151], [1.552, 2.219, 24.194], [8.254, 3.574, 24.148], [6.034, 4.932, 24.008], [3.826, 6.285, 23.84], [1.566, 4.932, 24.007], [8.294, 6.284, 23.841], [6.068, 7.579, 24.288], [1.601, 7.58, 24.285], [2.989, 10.289, 26.63], [7.456, 10.289, 26.632], [5.203, 11.625, 26.389], [2.987, 12.947, 26.575], [0.735, 11.623, 26.388], [7.454, 12.946, 26.576], [5.222, 0.886, 26.615], [2.992, 2.227, 26.658], [0.755, 0.885, 26.622], [7.461, 2.228, 26.656], [5.218, 3.561, 26.529], [2.988, 4.914, 26.398], [0.75, 3.562, 26.525], [7.456, 4.914, 26.399], [5.192, 6.237, 26.422], [2.979, 7.557, 26.741], [0.725, 6.238, 26.419], [7.447, 7.557, 26.738], [5.223, 8.915, 26.732], [0.755, 8.914, 26.734]]}, "structure_relaxed_in_r2scan": {"lattice_angstrom": [[8.936, 0.0, 0.0], [0.0, 13.403, 0.0], [1.856, 5.0, 44.765]], "species": ["Zn", "Zn", "Zn", "Zn", "Zn", "Zn", "Zn", "Zn", "Zn", "Zn", "Zn", "Zn", "Zn", "Zn", "Zn", "Zn", "Zn", "Zn", "Zn", "Zn", "Zn", "Zn", "Zn", "Zn", "Zn", "Zn", "Zn", "Zn", "Zn", "Zn", "Zn", "Zn", "Zn", "Zn", "Zn", "Zn", "Zn", "Zn", "Zn", "Zn", "Cd", "Cd", "Cd", "Cd", "Cd", "Cd", "Te", "Te", "Te", "Te", "Te", "Te", "Zn", "Zn", "Zn", "Zn", "Zn", "Zn", "Te", "Te", "Te", "Te", "Te", "Te", "Cd", "Cd", "Cd", "Cd", "Cd", "Cd", "Te", "Te", "Te", "Te", "Te", "Te", "Zn", "Zn", "Zn", "Zn", "Zn", "Zn", "Te", "Te", "Te", "Te", "Te", "Te", "Cd", "Cd", "Cd", "Cd", "Cd", "Cd", "Te", "Te", "Te", "Te", "Te", "Te", "Zn", "Zn", "Zn", "Zn", "Zn", "Zn", "Te", "Te", "Te", "Te", "Te", "Te", "Cd", "Cd", "Cd", "Cd", "Cd", "Cd", "Te", "Te", "Te", "Te", "Te", "Te", "Zn", "Zn", "Zn", "Zn", "Zn", "Zn", "Te", "Te", "Te", "Te", "Te", "Te", "Cd", "Cd", "Cd", "Cd", "Cd", "Cd", "Zn", "Zn", "Zn", "Zn", "Zn", "Zn", "Zn", "Zn", "Zn", "Zn", "Zn", "Zn", "Zn", "Zn", "Zn", "Zn", "Zn", "Zn", "Zn", "Zn", "Zn", "Zn", "Zn", "Zn", "Zn", "Zn", "Zn", "Zn", "Zn", "Zn", "Zn", "Zn", "Zn", "Zn", "Zn", "Zn", "Zn", "Zn", "Zn", "Zn", "Zn", "Zn", "Zn", "Zn", "Zn", "Zn", "Zn", "Zn", "Zn", "Zn", "Zn", "Zn", "Zn", "Zn", "Zn", "Zn", "Zn", "Zn", "Zn", "Zn", "Zn", "Zn", "Zn", "Zn", "Zn", "Zn", "Zn", "Zn", "Zn", "Zn", "Zn", "Zn", "Zn", "Zn", "Zn", "Zn", "Zn", "Zn", "Zn", "Zn", "Zn", "Zn", "Zn", "Zn", "Zn", "Zn", "Zn", "Zn", "Zn", "Zn", "Zn", "Zn", "Zn", "Zn", "Zn", "Zn", "Zn", "Zn", "Zn", "Zn"], "cartesian_positions_angstrom": [[8.595, 13.323, -15.902], [8.594, 5.269, -15.871], [4.126, 5.269, -15.871], [4.127, 13.323, -15.902], [8.582, 7.955, -15.848], [4.115, 7.955, -15.847], [8.582, 10.634, -15.809], [4.111, 2.591, -15.79], [4.114, 10.634, -15.809], [8.579, 2.59, -15.79], [1.892, 1.24, -15.792], [6.359, 1.24, -15.792], [6.364, 9.29, -15.7], [1.881, 6.615, -15.793], [6.348, 6.615, -15.793], [1.898, 3.942, -15.723], [1.888, 11.977, -15.761], [6.356, 11.977, -15.761], [6.366, 3.942, -15.722], [1.897, 9.29, -15.7], [1.092, 2.608, -13.47], [5.56, 2.608, -13.469], [3.4, 6.602, -13.523], [5.546, 10.614, -13.455], [1.079, 10.614, -13.455], [7.868, 6.603, -13.522], [7.846, 12.009, -13.432], [3.378, 12.009, -13.432], [3.381, 1.216, -13.412], [5.565, 7.988, -13.401], [1.098, 7.988, -13.402], [7.849, 1.216, -13.412], [1.117, 5.247, -13.38], [3.353, 3.946, -13.292], [5.585, 5.247, -13.38], [7.802, 9.28, -13.227], [5.599, 13.31, -13.378], [7.821, 3.946, -13.291], [3.334, 9.279, -13.222], [1.132, 13.31, -13.378], [2.311, 2.34, -11.076], [6.744, 11.004, -11.07], [6.636, 6.746, -11.108], [2.276, 11.002, -11.069], [2.169, 6.755, -11.108], [6.779, 2.34, -11.076], [8.965, 11.164, -9.3], [8.885, 6.704, -9.323], [4.498, 11.164, -9.3], [4.417, 6.704, -9.322], [0.058, 2.238, -9.303], [4.526, 2.238, -9.303], [0.002, -0.0, -7.833], [8.936, 4.473, -7.836], [8.934, 8.932, -7.834], [4.47, 13.403, -7.833], [4.468, 4.473, -7.836], [4.467, 8.932, -7.833], [6.702, 0.0, -6.376], [6.702, 4.468, -6.376], [6.702, 8.936, -6.376], [2.234, 13.403, -6.376], [2.234, 4.468, -6.376], [2.234, 8.936, -6.376], [6.702, 11.169, -4.653], [6.702, 2.234, -4.653], [6.702, 6.702, -4.653], [2.234, 11.169, -4.653], [2.234, 2.234, -4.653], [2.234, 6.702, -4.653], [0.0, 11.169, -2.929], [8.936, 2.234, -2.929], [0.0, 6.702, -2.929], [4.468, 11.169, -2.929], [4.468, 2.234, -2.929], [4.468, 6.702, -2.929], [0.0, 0.0, -1.464], [8.936, 4.468, -1.464], [8.936, 8.936, -1.464], [4.468, 13.403, -1.464], [4.468, 4.468, -1.464], [4.468, 8.936, -1.464], [6.702, 0.0, 0.0], [6.702, 4.468, 0.0], [6.702, 8.936, 0.0], [2.234, 13.403, 0.0], [2.234, 4.468, 0.0], [2.234, 8.936, 0.0], [6.702, 11.169, 1.724], [6.702, 2.234, 1.724], [6.702, 6.702, 1.724], [2.234, 11.169, 1.724], [2.234, 2.234, 1.724], [2.234, 6.702, 1.724], [0.0, 11.169, 3.447], [8.936, 2.234, 3.447], [0.0, 6.702, 3.447], [4.468, 11.169, 3.447], [4.468, 2.234, 3.447], [4.468, 6.702, 3.447], [0.0, 0.0, 4.912], [8.936, 4.468, 4.912], [8.936, 8.936, 4.912], [4.468, 13.403, 4.912], [4.468, 4.468, 4.912], [4.468, 8.936, 4.912], [6.702, 0.0, 6.376], [6.702, 4.468, 6.376], [6.702, 8.936, 6.376], [2.234, 13.403, 6.376], [2.234, 4.468, 6.376], [2.234, 8.936, 6.376], [6.708, 11.168, 8.102], [6.701, 2.234, 8.091], [6.709, 6.703, 8.102], [2.24, 11.168, 8.102], [2.233, 2.234, 8.091], [2.241, 6.703, 8.102], [4.467, 2.231, 9.806], [8.935, 2.231, 9.806], [8.943, 11.155, 9.827], [4.475, 6.708, 9.827], [4.475, 11.155, 9.826], [0.008, 6.708, 9.827], [4.466, 4.464, 11.263], [-0.001, 4.464, 11.263], [8.934, 13.399, 11.262], [4.466, 13.399, 11.262], [0.044, 8.932, 11.314], [4.511, 8.932, 11.314], [6.694, 4.434, 12.738], [2.226, 4.435, 12.738], [2.226, 0.021, 12.735], [6.694, 0.021, 12.735], [6.75, 8.93, 12.797], [2.282, 8.93, 12.797], [2.264, 6.639, 14.535], [6.731, 6.639, 14.535], [6.311, 2.227, 14.538], [1.844, 2.227, 14.538], [6.696, 11.218, 14.533], [2.23, 11.219, 14.534], [3.006, 12.961, 16.853], [7.474, 12.961, 16.853], [5.235, 3.586, 16.81], [3.01, 4.918, 16.854], [5.231, 0.887, 16.803], [0.767, 3.586, 16.81], [0.763, 0.887, 16.803], [7.477, 4.918, 16.854], [0.747, 6.242, 16.816], [5.215, 6.242, 16.816], [0.743, 11.639, 16.811], [5.211, 11.639, 16.81], [5.241, 8.939, 16.949], [0.773, 8.939, 16.949], [7.498, 7.637, 16.944], [3.03, 7.637, 16.944], [7.518, 2.24, 17.005], [7.498, 10.24, 16.949], [3.03, 10.24, 16.949], [3.05, 2.24, 17.005], [3.754, 6.259, 19.23], [8.221, 6.259, 19.23], [5.99, 12.968, 19.218], [1.522, 12.968, 19.218], [5.993, 4.909, 19.228], [3.753, 11.617, 19.232], [5.966, 2.236, 19.202], [1.528, 7.596, 19.264], [5.996, 7.596, 19.264], [1.525, 4.909, 19.228], [1.498, 2.236, 19.203], [8.221, 11.617, 19.232], [5.995, 10.282, 19.256], [1.527, 10.282, 19.256], [8.213, 0.89, 19.357], [3.745, 0.89, 19.357], [8.216, 3.586, 19.368], [3.748, 3.587, 19.369], [8.239, 8.937, 19.432], [3.772, 8.937, 19.432], [2.997, 10.288, 21.663], [7.464, 10.288, 21.663], [5.243, 11.609, 21.588], [3.024, 12.952, 21.688], [0.775, 11.609, 21.588], [7.492, 12.952, 21.688], [5.263, 0.893, 21.618], [3.022, 2.233, 21.703], [0.796, 0.893, 21.619], [7.49, 2.233, 21.703], [5.26, 3.577, 21.644], [3.018, 4.924, 21.68], [0.792, 3.577, 21.644], [7.486, 4.924, 21.68], [5.24, 6.267, 21.609], [2.994, 7.587, 21.661], [0.772, 6.267, 21.609], [7.462, 7.587, 21.661], [5.236, 8.938, 21.804], [0.768, 8.938, 21.804], [3.752, 8.938, 24.253], [8.22, 8.939, 24.254], [5.987, 10.288, 24.08], [3.748, 11.621, 24.104], [1.52, 10.288, 24.08], [8.216, 11.621, 24.105], [5.976, 12.966, 24.045], [3.744, 0.899, 24.242], [1.508, 12.966, 24.046], [8.212, 0.899, 24.243], [5.969, 2.229, 24.024], [3.742, 3.563, 24.198], [1.501, 2.229, 24.024], [8.209, 3.562, 24.198], [5.975, 4.909, 24.057], [3.751, 6.256, 24.104], [1.507, 4.909, 24.057], [8.219, 6.256, 24.103], [5.987, 7.59, 24.109], [1.519, 7.59, 24.109], [3.007, 10.277, 26.575], [7.475, 10.277, 26.575], [5.239, 11.617, 26.506], [3.012, 12.963, 26.624], [0.771, 11.617, 26.506], [7.48, 12.963, 26.623], [5.242, 0.895, 26.612], [3.013, 2.234, 26.624], [0.774, 0.895, 26.613], [7.481, 2.234, 26.625], [5.24, 3.571, 26.571], [3.01, 4.914, 26.553], [0.772, 3.572, 26.57], [7.477, 4.914, 26.553], [5.233, 6.262, 26.543], [3.002, 7.594, 26.593], [0.765, 6.262, 26.543], [7.47, 7.594, 26.592], [5.229, 8.931, 26.654], [0.761, 8.931, 26.655]]}}, {"contact_face": "(10-10)", "contact_strains_percent": [-0.2, -4.6], "area_angstrom2": 119.8, "formula": "Cd31Te48Zn143", "electron_barrier_eV": 0.39, "hole_barrier_eV": 1.09, "interface_energy_J_per_m2": 0.46, "k_mesh": [4, 2, 1], "largest_force_eV_per_angstrom": 0.04, "relaxation_settled": true, "thickest_mixed_layer_angstrom": 0.0, "contact_atoms": 119, "contact_atoms_over_3.6_angstrom_from_the_semiconductors": 79, "structure_from_the_learned_potential": {"lattice_angstrom": [[-8.936, 0.0, 0.0], [-4.468, -13.403, 0.0], [-1.725, -0.666, 42.278]], "species": ["Zn", "Zn", "Zn", "Zn", "Zn", "Zn", "Zn", "Zn", "Zn", "Zn", "Zn", "Zn", "Zn", "Zn", "Zn", "Zn", "Zn", "Zn", "Zn", "Zn", "Zn", "Zn", "Zn", "Zn", "Zn", "Zn", "Zn", "Zn", "Zn", "Zn", "Zn", "Zn", "Zn", "Zn", "Zn", "Zn", "Zn", "Zn", "Zn", "Cd", "Cd", "Cd", "Cd", "Cd", "Cd", "Cd", "Te", "Te", "Te", "Te", "Te", "Te", "Zn", "Zn", "Zn", "Zn", "Zn", "Zn", "Te", "Te", "Te", "Te", "Te", "Te", "Cd", "Cd", "Cd", "Cd", "Cd", "Cd", "Te", "Te", "Te", "Te", "Te", "Te", "Zn", "Zn", "Zn", "Zn", "Zn", "Zn", "Te", "Te", "Te", "Te", "Te", "Te", "Cd", "Cd", "Cd", "Cd", "Cd", "Cd", "Te", "Te", "Te", "Te", "Te", "Te", "Zn", "Zn", "Zn", "Zn", "Zn", "Zn", "Te", "Te", "Te", "Te", "Te", "Te", "Cd", "Cd", "Cd", "Cd", "Cd", "Cd", "Te", "Te", "Te", "Te", "Te", "Te", "Zn", "Zn", "Zn", "Zn", "Zn", "Zn", "Te", "Te", "Te", "Te", "Te", "Te", "Cd", "Cd", "Cd", "Cd", "Cd", "Cd", "Zn", "Zn", "Zn", "Zn", "Zn", "Zn", "Zn", "Zn", "Zn", "Zn", "Zn", "Zn", "Zn", "Zn", "Zn", "Zn", "Zn", "Zn", "Zn", "Zn", "Zn", "Zn", "Zn", "Zn", "Zn", "Zn", "Zn", "Zn", "Zn", "Zn", "Zn", "Zn", "Zn", "Zn", "Zn", "Zn", "Zn", "Zn", "Zn", "Zn", "Zn", "Zn", "Zn", "Zn", "Zn", "Zn", "Zn", "Zn", "Zn", "Zn", "Zn", "Zn", "Zn", "Zn", "Zn", "Zn", "Zn", "Zn", "Zn", "Zn", "Zn", "Zn", "Zn", "Zn", "Zn", "Zn", "Zn", "Zn", "Zn", "Zn", "Zn", "Zn", "Zn", "Zn", "Zn", "Zn", "Zn", "Zn", "Zn", "Zn"], "cartesian_positions_angstrom": [[-9.313, -8.971, -15.845], [-9.301, -3.62, -15.847], [-4.83, -0.915, -15.838], [-4.834, -3.622, -15.899], [-4.861, -8.974, -15.841], [-4.849, -11.668, -15.795], [-0.367, -0.919, -15.851], [-4.846, -6.259, -15.789], [-11.555, -10.318, -15.792], [-7.074, -2.263, -15.795], [-2.62, -7.619, -15.776], [-7.078, -7.629, -15.729], [-2.59, -4.922, -15.686], [-2.608, -2.27, -15.82], [-9.312, -6.284, -15.751], [-9.312, -11.652, -15.758], [-7.058, -13.012, -15.707], [-7.053, -4.925, -15.716], [-7.079, -10.308, -15.744], [-11.525, -13.008, -15.678], [-5.572, -2.28, -13.558], [-1.106, -2.273, -13.561], [-7.884, -6.221, -13.491], [-10.086, -10.315, -13.491], [-5.534, -7.635, -13.454], [-5.538, -10.306, -13.47], [-10.087, -7.625, -13.465], [-3.405, -6.245, -13.46], [-7.89, -11.726, -13.482], [-12.349, -11.704, -13.453], [-7.87, -0.924, -13.356], [-3.402, -0.917, -13.343], [-7.86, -3.622, -13.317], [-3.396, -3.615, -13.345], [-3.351, -8.974, -13.316], [-10.089, -4.91, -13.189], [-5.611, -4.92, -13.223], [-5.62, -13.025, -13.199], [-10.098, -13.033, -13.172], [-7.848, -8.971, -12.777], [-6.714, -2.196, -11.088], [-6.679, -6.619, -11.06], [-11.129, -11.296, -11.063], [-2.243, -2.236, -11.091], [-11.14, -6.596, -11.056], [-6.666, -11.297, -11.06], [-8.952, -2.232, -9.33], [-4.484, -2.234, -9.333], [-4.456, -6.694, -9.311], [-4.443, -11.177, -9.312], [-8.917, -11.18, -9.302], [-8.923, -6.691, -9.3], [-8.93, -8.935, -7.816], [-8.935, -4.457, -7.816], [-4.464, -8.935, -7.82], [-4.468, -4.461, -7.82], [-4.468, -0.01, -7.816], [-0.0, -0.004, -7.819], [-11.169, -8.936, -6.376], [-2.234, -4.468, -6.376], [-6.702, -8.936, -6.376], [-6.702, -4.468, -6.376], [-6.702, 0.0, -6.376], [-2.234, 0.0, -6.376], [-11.169, -11.169, -4.653], [-2.234, -6.702, -4.653], [-6.702, -11.169, -4.653], [-6.702, -6.702, -4.653], [-6.702, -2.234, -4.653], [-2.234, -2.234, -4.653], [-8.936, -11.169, -2.929], [-8.936, -6.702, -2.929], [-4.468, -11.169, -2.929], [-4.468, -6.702, -2.929], [-4.468, -2.234, -2.929], [-8.936, -2.234, -2.929], [-8.936, -8.936, -1.464], [-8.936, -4.468, -1.464], [-4.468, -8.936, -1.464], [-4.468, -4.468, -1.464], [-4.468, 0.0, -1.464], [0.0, 0.0, -1.464], [-11.169, -8.936, 0.0], [-2.234, -4.468, 0.0], [-6.702, -8.936, 0.0], [-6.702, -4.468, 0.0], [-6.702, 0.0, 0.0], [-2.234, 0.0, 0.0], [-11.169, -11.169, 1.724], [-2.234, -6.702, 1.724], [-6.702, -11.169, 1.724], [-6.702, -6.702, 1.724], [-6.702, -2.234, 1.724], [-2.234, -2.234, 1.724], [-8.936, -11.169, 3.447], [-8.936, -6.702, 3.447], [-4.468, -11.169, 3.447], [-4.468, -6.702, 3.447], [-4.468, -2.234, 3.447], [-8.936, -2.234, 3.447], [-8.936, -8.936, 4.912], [-8.936, -4.468, 4.912], [-4.468, -8.936, 4.912], [-4.468, -4.468, 4.912], [-4.468, 0.0, 4.912], [0.0, 0.0, 4.912], [-11.169, -8.936, 6.376], [-2.234, -4.468, 6.376], [-6.702, -8.936, 6.376], [-6.702, -4.468, 6.376], [-6.702, 0.0, 6.376], [-2.234, 0.0, 6.376], [-11.16, -11.167, 8.093], [-2.223, -6.704, 8.094], [-6.693, -11.167, 8.095], [-6.694, -6.704, 8.095], [-6.696, -2.234, 8.077], [-2.23, -2.233, 8.078], [-4.465, -2.244, 9.803], [-8.932, -2.239, 9.801], [-8.929, -6.724, 9.838], [-4.458, -11.162, 9.836], [-4.458, -6.729, 9.835], [-8.93, -11.162, 9.836], [-4.469, -0.014, 11.24], [-4.465, -13.413, 11.242], [-4.468, -4.479, 11.241], [-8.941, -4.47, 11.241], [-4.416, -8.945, 11.321], [-8.896, -8.946, 11.318], [-6.709, -0.045, 12.735], [-2.244, -0.046, 12.728], [-6.714, -4.446, 12.725], [-2.246, -4.446, 12.734], [-6.654, -8.95, 12.814], [-11.118, -8.948, 12.831], [-7.052, -2.248, 14.508], [-2.612, -2.239, 14.506], [-6.681, -11.248, 14.502], [-11.094, -6.639, 14.518], [-6.708, -6.653, 14.496], [-11.087, -11.254, 14.521], [-8.463, -3.598, 16.692], [-4.004, -6.265, 16.682], [-3.997, -0.892, 16.694], [-4.007, -11.632, 16.675], [-8.466, -0.89, 16.699], [-3.996, -3.603, 16.688], [-8.482, -11.632, 16.666], [-8.482, -6.266, 16.667], [-6.212, -12.988, 16.77], [-1.74, -4.896, 16.775], [-8.45, -8.949, 16.875], [-3.984, -8.948, 16.866], [-10.682, -12.996, 16.792], [-6.209, -4.91, 16.741], [-6.199, -7.65, 16.965], [-10.668, -7.656, 16.979], [-6.197, -10.245, 16.963], [-10.668, -10.245, 16.984], [-6.174, -2.253, 17.051], [-1.703, -2.249, 17.048], [-7.675, -12.974, 19.135], [-3.205, -4.922, 19.129], [-5.429, -6.257, 19.143], [-9.9, -6.252, 19.142], [-12.146, -12.975, 19.156], [-5.434, -11.642, 19.155], [-9.904, -11.643, 19.161], [-7.675, -4.915, 19.104], [-7.695, -2.245, 19.253], [-3.224, -2.24, 19.234], [-3.2, -7.599, 19.257], [-7.673, -10.296, 19.238], [-7.667, -7.596, 19.251], [-12.142, -10.293, 19.25], [-0.967, -0.899, 19.304], [-5.437, -3.594, 19.299], [-5.437, -0.893, 19.312], [-5.42, -8.943, 19.404], [-9.905, -3.604, 19.352], [-9.884, -8.947, 19.414], [-10.682, -12.975, 21.636], [-8.434, -0.914, 21.666], [-1.733, -2.253, 21.659], [-8.453, -6.28, 21.5], [-3.959, -3.609, 21.585], [-10.683, -7.61, 21.671], [-6.21, -4.952, 21.543], [-3.974, -8.956, 21.773], [-6.205, -10.313, 21.626], [-8.447, -11.651, 21.512], [-3.975, -11.647, 21.523], [-6.213, -12.97, 21.614], [-3.968, -0.916, 21.665], [-1.746, -4.957, 21.647], [-6.202, -2.265, 21.672], [-3.981, -6.28, 21.541], [-8.431, -3.61, 21.674], [-6.219, -7.607, 21.682], [-8.437, -8.964, 21.783], [-10.676, -10.313, 21.656], [-7.326, -0.241, 24.162], [-0.616, -1.591, 24.119], [-2.852, -2.951, 24.034], [-9.546, -6.956, 24.11], [-5.076, -4.292, 24.08], [-2.847, -8.301, 24.13], [-7.326, -5.624, 24.018], [-5.09, -9.651, 24.169], [-7.331, -10.986, 24.028], [-9.553, -12.315, 24.125], [-5.09, -12.326, 24.115], [-2.862, -0.252, 24.13], [-5.082, -1.592, 24.121], [-2.854, -5.632, 24.146], [-7.319, -2.933, 24.072], [-5.079, -6.952, 24.11], [-9.542, -4.287, 24.163], [-7.317, -8.293, 24.148], [-9.547, -9.644, 24.208], [-11.798, -10.988, 24.061]]}, "structure_relaxed_in_r2scan": {"lattice_angstrom": [[-8.936, 0.0, 0.0], [-4.468, -13.403, 0.0], [-1.723, -0.701, 42.468]], "species": ["Zn", "Zn", "Zn", "Zn", "Zn", "Zn", "Zn", "Zn", "Zn", "Zn", "Zn", "Zn", "Zn", "Zn", "Zn", "Zn", "Zn", "Zn", "Zn", "Zn", "Zn", "Zn", "Zn", "Zn", "Zn", "Zn", "Zn", "Zn", "Zn", "Zn", "Zn", "Zn", "Zn", "Zn", "Zn", "Zn", "Zn", "Zn", "Zn", "Cd", "Cd", "Cd", "Cd", "Cd", "Cd", "Cd", "Te", "Te", "Te", "Te", "Te", "Te", "Zn", "Zn", "Zn", "Zn", "Zn", "Zn", "Te", "Te", "Te", "Te", "Te", "Te", "Cd", "Cd", "Cd", "Cd", "Cd", "Cd", "Te", "Te", "Te", "Te", "Te", "Te", "Zn", "Zn", "Zn", "Zn", "Zn", "Zn", "Te", "Te", "Te", "Te", "Te", "Te", "Cd", "Cd", "Cd", "Cd", "Cd", "Cd", "Te", "Te", "Te", "Te", "Te", "Te", "Zn", "Zn", "Zn", "Zn", "Zn", "Zn", "Te", "Te", "Te", "Te", "Te", "Te", "Cd", "Cd", "Cd", "Cd", "Cd", "Cd", "Te", "Te", "Te", "Te", "Te", "Te", "Zn", "Zn", "Zn", "Zn", "Zn", "Zn", "Te", "Te", "Te", "Te", "Te", "Te", "Cd", "Cd", "Cd", "Cd", "Cd", "Cd", "Zn", "Zn", "Zn", "Zn", "Zn", "Zn", "Zn", "Zn", "Zn", "Zn", "Zn", "Zn", "Zn", "Zn", "Zn", "Zn", "Zn", "Zn", "Zn", "Zn", "Zn", "Zn", "Zn", "Zn", "Zn", "Zn", "Zn", "Zn", "Zn", "Zn", "Zn", "Zn", "Zn", "Zn", "Zn", "Zn", "Zn", "Zn", "Zn", "Zn", "Zn", "Zn", "Zn", "Zn", "Zn", "Zn", "Zn", "Zn", "Zn", "Zn", "Zn", "Zn", "Zn", "Zn", "Zn", "Zn", "Zn", "Zn", "Zn", "Zn", "Zn", "Zn", "Zn", "Zn", "Zn", "Zn", "Zn", "Zn", "Zn", "Zn", "Zn", "Zn", "Zn", "Zn", "Zn", "Zn", "Zn", "Zn", "Zn", "Zn"], "cartesian_positions_angstrom": [[-9.321, -8.981, -15.861], [-9.31, -3.628, -15.853], [-4.843, -0.93, -15.904], [-4.844, -3.624, -15.862], [-4.863, -8.977, -15.858], [-4.854, -11.681, -15.84], [-0.377, -0.935, -15.903], [-4.846, -6.271, -15.886], [-11.559, -10.321, -15.794], [-7.081, -2.273, -15.798], [-2.615, -7.624, -15.776], [-7.082, -7.634, -15.732], [-2.594, -4.938, -15.705], [-2.612, -2.271, -15.793], [-9.315, -6.292, -15.837], [-9.323, -11.666, -15.785], [-7.064, -13.011, -15.741], [-7.061, -4.936, -15.747], [-7.09, -10.313, -15.756], [-11.533, -13.01, -15.718], [-5.562, -2.264, -13.536], [-1.093, -2.258, -13.536], [-7.883, -6.221, -13.508], [-10.087, -10.312, -13.477], [-5.538, -7.618, -13.482], [-5.538, -10.31, -13.508], [-10.084, -7.618, -13.453], [-3.402, -6.249, -13.466], [-7.875, -11.718, -13.478], [-12.33, -11.689, -13.45], [-7.856, -0.919, -13.406], [-3.386, -0.912, -13.392], [-7.839, -3.617, -13.37], [-3.375, -3.612, -13.382], [-3.351, -8.961, -13.392], [-10.087, -4.91, -13.247], [-5.612, -4.919, -13.262], [-5.611, -13.018, -13.259], [-10.09, -13.03, -13.243], [-7.827, -8.969, -12.818], [-6.774, -2.29, -11.098], [-6.653, -6.68, -11.085], [-11.098, -11.371, -11.064], [-2.304, -2.318, -11.098], [-11.115, -6.607, -11.066], [-6.637, -11.303, -11.084], [-8.995, -2.227, -9.316], [-4.526, -2.232, -9.318], [-4.435, -6.694, -9.306], [-4.425, -11.171, -9.311], [-8.887, -11.177, -9.292], [-8.896, -6.685, -9.291], [-8.935, -8.93, -7.834], [-8.937, -4.453, -7.83], [-4.466, -8.932, -7.837], [-4.471, -4.461, -7.836], [-4.469, -0.004, -7.83], [-0.003, 0.005, -7.835], [-11.169, -8.936, -6.376], [-2.234, -4.468, -6.376], [-6.702, -8.936, -6.376], [-6.702, -4.468, -6.376], [-6.702, 0.0, -6.376], [-2.234, 0.0, -6.376], [-11.169, -11.169, -4.653], [-2.234, -6.702, -4.653], [-6.702, -11.169, -4.653], [-6.702, -6.702, -4.653], [-6.702, -2.234, -4.653], [-2.234, -2.234, -4.653], [-8.936, -11.169, -2.929], [-8.936, -6.702, -2.929], [-4.468, -11.169, -2.929], [-4.468, -6.702, -2.929], [-4.468, -2.234, -2.929], [-8.936, -2.234, -2.929], [-8.936, -8.936, -1.464], [-8.936, -4.468, -1.464], [-4.468, -8.936, -1.464], [-4.468, -4.468, -1.464], [-4.468, 0.0, -1.464], [0.0, 0.0, -1.464], [-11.169, -8.936, 0.0], [-2.234, -4.468, 0.0], [-6.702, -8.936, 0.0], [-6.702, -4.468, 0.0], [-6.702, 0.0, 0.0], [-2.234, 0.0, 0.0], [-11.169, -11.169, 1.724], [-2.234, -6.702, 1.724], [-6.702, -11.169, 1.724], [-6.702, -6.702, 1.724], [-6.702, -2.234, 1.724], [-2.234, -2.234, 1.724], [-8.936, -11.169, 3.447], [-8.936, -6.702, 3.447], [-4.468, -11.169, 3.447], [-4.468, -6.702, 3.447], [-4.468, -2.234, 3.447], [-8.936, -2.234, 3.447], [-8.936, -8.936, 4.912], [-8.936, -4.468, 4.912], [-4.468, -8.936, 4.912], [-4.468, -4.468, 4.912], [-4.468, 0.0, 4.912], [0.0, 0.0, 4.912], [-11.169, -8.936, 6.376], [-2.234, -4.468, 6.376], [-6.702, -8.936, 6.376], [-6.702, -4.468, 6.376], [-6.702, 0.0, 6.376], [-2.234, 0.0, 6.376], [-11.176, -11.167, 8.095], [-2.242, -6.704, 8.095], [-6.706, -11.167, 8.095], [-6.707, -6.704, 8.094], [-6.715, -2.234, 8.08], [-2.248, -2.234, 8.08], [-4.482, -2.239, 9.787], [-8.95, -2.237, 9.786], [-8.942, -6.727, 9.812], [-4.474, -11.154, 9.816], [-4.476, -6.727, 9.816], [-8.941, -11.154, 9.813], [-4.489, -0.0, 11.228], [-4.491, -13.404, 11.231], [-4.492, -4.477, 11.228], [-8.957, -4.477, 11.225], [-4.438, -8.942, 11.318], [-8.905, -8.941, 11.314], [-6.733, -0.034, 12.692], [-2.267, -0.033, 12.694], [-6.735, -4.445, 12.693], [-2.265, -4.448, 12.687], [-6.671, -8.942, 12.794], [-11.136, -8.945, 12.793], [-7.121, -2.241, 14.481], [-2.664, -2.247, 14.474], [-6.695, -11.254, 14.504], [-11.129, -6.628, 14.496], [-6.649, -6.627, 14.502], [-11.166, -11.257, 14.502], [-8.403, -3.605, 16.73], [-3.958, -6.279, 16.708], [-3.931, -0.906, 16.72], [-3.953, -11.646, 16.726], [-8.398, -0.906, 16.726], [-3.936, -3.604, 16.716], [-8.421, -11.646, 16.729], [-8.423, -6.278, 16.721], [-6.161, -12.991, 16.799], [-1.694, -4.926, 16.798], [-8.404, -8.958, 16.867], [-3.936, -8.957, 16.868], [-10.629, -12.99, 16.801], [-6.16, -4.925, 16.795], [-6.155, -7.659, 16.922], [-10.623, -7.656, 16.92], [-6.144, -10.262, 16.929], [-10.612, -10.262, 16.929], [-6.111, -2.257, 16.964], [-1.645, -2.258, 16.954], [-7.661, -13.0, 19.184], [-3.193, -4.941, 19.138], [-5.431, -6.276, 19.145], [-9.9, -6.276, 19.15], [-12.128, -12.999, 19.179], [-5.429, -11.662, 19.147], [-9.898, -11.66, 19.156], [-7.662, -4.942, 19.146], [-7.685, -2.262, 19.146], [-3.219, -2.262, 19.133], [-3.202, -7.623, 19.227], [-7.664, -10.321, 19.199], [-7.67, -7.626, 19.225], [-12.133, -10.32, 19.201], [-0.958, -0.918, 19.296], [-5.435, -3.609, 19.279], [-5.424, -0.914, 19.302], [-5.407, -8.968, 19.359], [-9.901, -3.61, 19.28], [-9.875, -8.968, 19.36], [-10.697, -12.934, 21.637], [-8.452, -0.876, 21.73], [-1.76, -2.22, 21.61], [-8.458, -6.245, 21.606], [-3.984, -3.558, 21.631], [-10.704, -7.578, 21.583], [-6.225, -4.91, 21.605], [-3.995, -8.916, 21.889], [-6.229, -10.269, 21.598], [-8.467, -11.594, 21.603], [-3.998, -11.593, 21.607], [-6.228, -12.936, 21.63], [-3.986, -0.876, 21.753], [-1.759, -4.908, 21.635], [-6.227, -2.222, 21.618], [-3.988, -6.241, 21.611], [-8.451, -3.56, 21.661], [-6.236, -7.581, 21.585], [-8.468, -8.918, 21.903], [-10.696, -10.268, 21.596], [-7.322, -0.252, 24.269], [-0.606, -1.612, 24.247], [-2.851, -2.955, 24.131], [-9.547, -6.967, 24.127], [-5.074, -4.302, 24.253], [-2.845, -8.297, 24.293], [-7.322, -5.625, 24.21], [-5.087, -9.665, 24.303], [-7.324, -10.986, 24.129], [-9.55, -12.327, 24.267], [-5.082, -12.33, 24.24], [-2.857, -0.256, 24.248], [-5.074, -1.618, 24.248], [-2.853, -5.633, 24.269], [-7.317, -2.952, 24.154], [-5.076, -6.966, 24.126], [-9.544, -4.296, 24.256], [-7.316, -8.297, 24.303], [-9.552, -9.662, 24.341], [-11.789, -10.987, 24.142]]}}, {"contact_face": "(0001)", "contact_strains_percent": [5.5, -5.1], "area_angstrom2": 119.8, "formula": "Cd30Te48Zn144", "electron_barrier_eV": 0.43, "hole_barrier_eV": 1.04, "interface_energy_J_per_m2": 0.41, "k_mesh": [4, 2, 1], "largest_force_eV_per_angstrom": 0.075, "relaxation_settled": true, "thickest_mixed_layer_angstrom": 0.0, "contact_atoms": 120, "contact_atoms_over_3.6_angstrom_from_the_semiconductors": 81, "structure_from_the_learned_potential": {"lattice_angstrom": [[4.468, 8.936, 0.0], [-8.936, 8.936, 0.0], [-3.99, 1.656, 42.041]], "species": ["Zn", "Zn", "Zn", "Zn", "Zn", "Zn", "Zn", "Zn", "Zn", "Zn", "Zn", "Zn", "Zn", "Zn", "Zn", "Zn", "Zn", "Zn", "Zn", "Zn", "Zn", "Zn", "Zn", "Zn", "Zn", "Zn", "Zn", "Zn", "Zn", "Zn", "Zn", "Zn", "Zn", "Zn", "Zn", "Zn", "Zn", "Zn", "Zn", "Zn", "Cd", "Cd", "Cd", "Cd", "Cd", "Cd", "Te", "Te", "Te", "Te", "Te", "Te", "Zn", "Zn", "Zn", "Zn", "Zn", "Zn", "Te", "Te", "Te", "Te", "Te", "Te", "Cd", "Cd", "Cd", "Cd", "Cd", "Cd", "Te", "Te", "Te", "Te", "Te", "Te", "Zn", "Zn", "Zn", "Zn", "Zn", "Zn", "Te", "Te", "Te", "Te", "Te", "Te", "Cd", "Cd", "Cd", "Cd", "Cd", "Cd", "Te", "Te", "Te", "Te", "Te", "Te", "Zn", "Zn", "Zn", "Zn", "Zn", "Zn", "Te", "Te", "Te", "Te", "Te", "Te", "Cd", "Cd", "Cd", "Cd", "Cd", "Cd", "Te", "Te", "Te", "Te", "Te", "Te", "Zn", "Zn", "Zn", "Zn", "Zn", "Zn", "Te", "Te", "Te", "Te", "Te", "Te", "Cd", "Cd", "Cd", "Cd", "Cd", "Cd", "Zn", "Zn", "Zn", "Zn", "Zn", "Zn", "Zn", "Zn", "Zn", "Zn", "Zn", "Zn", "Zn", "Zn", "Zn", "Zn", "Zn", "Zn", "Zn", "Zn", "Zn", "Zn", "Zn", "Zn", "Zn", "Zn", "Zn", "Zn", "Zn", "Zn", "Zn", "Zn", "Zn", "Zn", "Zn", "Zn", "Zn", "Zn", "Zn", "Zn", "Zn", "Zn", "Zn", "Zn", "Zn", "Zn", "Zn", "Zn", "Zn", "Zn", "Zn", "Zn", "Zn", "Zn", "Zn", "Zn", "Zn", "Zn", "Zn", "Zn", "Zn", "Zn", "Zn", "Zn", "Zn", "Zn", "Zn", "Zn", "Zn", "Zn", "Zn", "Zn", "Zn", "Zn", "Zn", "Zn", "Zn", "Zn", "Zn", "Zn"], "cartesian_positions_angstrom": [[0.13, 3.522, -15.926], [-0.292, 7.976, -15.92], [-0.71, 12.431, -15.824], [-3.867, 16.913, -15.833], [-5.617, 7.968, -15.772], [-1.814, 10.172, -15.783], [-1.397, 5.728, -15.825], [-2.243, 14.637, -15.757], [-6.071, 12.44, -15.76], [1.306, 5.718, -15.803], [-7.164, 10.178, -15.776], [-3.409, 12.433, -15.676], [-0.937, 1.262, -15.793], [0.862, 10.179, -15.749], [2.417, 7.972, -15.707], [-4.943, 14.659, -15.665], [-2.512, 3.505, -15.623], [-2.96, 7.962, -15.586], [-4.058, 5.712, -15.577], [-4.494, 10.188, -15.552], [-6.885, 7.198, -13.609], [-7.323, 11.672, -13.62], [-1.9, 11.589, -13.578], [-1.39, 7.09, -13.547], [1.189, 7.161, -13.541], [-0.96, 2.662, -13.486], [0.733, 11.59, -13.408], [-5.016, 16.101, -13.331], [0.147, 4.897, -13.362], [-0.296, 9.323, -13.313], [-4.16, 7.104, -13.223], [-6.064, 13.791, -13.241], [-8.342, 9.393, -13.278], [-5.594, 9.29, -13.192], [-0.723, 13.757, -13.168], [-2.523, 4.842, -13.123], [-4.574, 11.598, -13.173], [-3.437, 13.83, -13.202], [-2.962, 9.302, -13.125], [2.386, 9.345, -13.216], [-6.657, 10.934, -11.115], [2.27, 6.691, -11.096], [-2.173, 15.27, -11.074], [-2.245, 2.388, -11.084], [-2.289, 6.77, -11.038], [-2.27, 11.002, -11.006], [0.008, 6.721, -9.356], [0.021, 2.243, -9.361], [-4.434, 15.632, -9.332], [-0.001, 11.177, -9.315], [-4.498, 11.164, -9.267], [-4.486, 6.696, -9.264], [-4.465, 4.455, -7.802], [-4.475, 8.941, -7.791], [-4.473, 13.429, -7.813], [0.003, 0.014, -7.843], [0.008, 4.478, -7.846], [0.009, 8.932, -7.828], [-2.234, 13.403, -6.376], [-6.702, 8.936, -6.376], [2.234, 4.468, -6.376], [2.234, 8.936, -6.376], [-2.234, 4.468, -6.376], [-2.234, 8.936, -6.376], [-2.234, 11.169, -4.653], [-6.702, 6.702, -4.653], [-6.702, 11.169, -4.653], [2.234, 6.702, -4.653], [-2.234, 2.234, -4.653], [-2.234, 6.702, -4.653], [0.0, 11.169, -2.929], [-4.468, 6.702, -2.929], [-4.468, 11.169, -2.929], [-4.468, 15.637, -2.929], [0.0, 2.234, -2.929], [0.0, 6.702, -2.929], [-4.468, 4.468, -1.464], [-4.468, 8.936, -1.464], [-4.468, 13.403, -1.464], [0.0, 0.0, -1.464], [0.0, 4.468, -1.464], [0.0, 8.936, -1.464], [-2.234, 13.403, 0.0], [-6.702, 8.936, 0.0], [2.234, 4.468, 0.0], [2.234, 8.936, 0.0], [-2.234, 4.468, 0.0], [-2.234, 8.936, 0.0], [-2.234, 11.169, 1.724], [-6.702, 6.702, 1.724], [-6.702, 11.169, 1.724], [2.234, 6.702, 1.724], [-2.234, 2.234, 1.724], [-2.234, 6.702, 1.724], [0.0, 11.169, 3.447], [-4.468, 6.702, 3.447], [-4.468, 11.169, 3.447], [-4.468, 15.637, 3.447], [0.0, 2.234, 3.447], [0.0, 6.702, 3.447], [-4.468, 4.468, 4.912], [-4.468, 8.936, 4.912], [-4.468, 13.403, 4.912], [0.0, 0.0, 4.912], [0.0, 4.468, 4.912], [0.0, 8.936, 4.912], [-2.234, 13.403, 6.376], [-6.702, 8.936, 6.376], [2.234, 4.468, 6.376], [2.234, 8.936, 6.376], [-2.234, 4.468, 6.376], [-2.234, 8.936, 6.376], [-2.222, 11.17, 8.089], [-6.686, 6.702, 8.09], [-6.693, 11.17, 8.089], [2.227, 6.703, 8.091], [-2.226, 2.234, 8.091], [-2.222, 6.702, 8.092], [-4.456, 6.673, 9.826], [-4.459, 11.157, 9.817], [-4.466, 15.644, 9.809], [0.006, 2.24, 9.828], [0.008, 11.142, 9.83], [0.002, 6.698, 9.845], [-4.467, 13.406, 11.237], [-4.446, 8.913, 11.253], [4.465, 8.937, 11.26], [0.02, 13.37, 11.274], [-0.002, 4.464, 11.291], [-0.002, 8.926, 11.305], [-6.683, 8.914, 12.73], [-2.242, 13.368, 12.732], [-6.676, 13.403, 12.754], [2.25, 8.94, 12.777], [-2.253, 8.912, 12.796], [-2.233, 4.442, 12.793], [-6.461, 11.152, 14.462], [-2.102, 15.602, 14.461], [-2.485, 11.156, 14.517], [2.353, 6.698, 14.512], [-2.418, 6.664, 14.551], [2.225, 11.148, 14.572], [-4.423, 16.726, 16.642], [-4.627, 5.581, 16.514], [0.305, 10.038, 16.649], [-4.036, 12.302, 16.607], [-5.022, 10.014, 16.632], [0.729, 5.559, 16.694], [-0.403, 3.32, 16.697], [-7.759, 10.012, 16.753], [-0.823, 7.794, 16.749], [-3.575, 7.841, 16.778], [-5.475, 14.47, 16.796], [-1.278, 12.286, 16.795], [-3.161, 3.401, 16.859], [-2.851, 14.469, 16.872], [3.057, 9.968, 16.924], [-1.863, 5.504, 16.972], [-2.317, 9.97, 16.968], [1.783, 7.844, 16.896], [-6.71, 12.315, 16.88], [-6.211, 7.837, 16.862], [-5.089, 11.438, 18.999], [3.393, 6.975, 19.118], [-4.654, 6.957, 19.045], [0.244, 11.428, 19.136], [-1.526, 2.503, 19.19], [0.689, 6.954, 19.173], [1.139, 2.491, 19.167], [-1.983, 6.972, 19.21], [-2.442, 11.448, 19.189], [-2.888, 15.91, 19.17], [-1.329, 13.686, 19.124], [2.246, 4.755, 19.168], [-6.259, 9.237, 19.124], [1.811, 9.208, 19.2], [-3.098, 4.73, 19.214], [-0.846, 9.19, 19.244], [-3.556, 9.202, 19.23], [-0.386, 4.714, 19.308], [0.042, 0.26, 19.315], [-4.005, 13.675, 19.266], [-4.292, 16.67, 21.559], [-2.748, 14.454, 21.615], [-1.175, 12.209, 21.476], [0.384, 9.976, 21.512], [1.967, 7.727, 21.507], [-5.438, 14.452, 21.518], [-3.858, 12.216, 21.484], [-2.31, 9.99, 21.576], [-0.721, 7.732, 21.551], [0.833, 5.503, 21.613], [-6.528, 12.199, 21.473], [-5.006, 9.999, 21.405], [-3.417, 7.754, 21.496], [-1.861, 5.514, 21.572], [-0.266, 3.261, 21.588], [-7.659, 9.977, 21.653], [-6.09, 7.74, 21.435], [-4.548, 5.523, 21.398], [-2.955, 3.272, 21.518], [3.06, 9.977, 21.563], [-8.157, 8.809, 24.071], [-2.162, 15.534, 24.021], [-0.6, 13.31, 23.842], [0.986, 11.071, 23.894], [2.559, 8.819, 23.911], [-4.824, 15.53, 23.932], [-3.261, 13.29, 23.983], [-1.706, 11.07, 23.965], [-0.138, 8.83, 23.956], [1.434, 6.594, 24.003], [-5.949, 13.292, 23.889], [-4.388, 11.069, 23.817], [-2.809, 8.829, 23.929], [-1.242, 6.593, 23.963], [0.33, 4.344, 24.061], [-7.065, 11.058, 24.061], [-5.512, 8.835, 23.818], [-3.939, 6.605, 23.811], [-2.353, 4.357, 23.92], [-0.792, 2.12, 23.971]]}, "structure_relaxed_in_r2scan": {"lattice_angstrom": [[4.468, 8.936, 0.0], [-8.936, 8.936, 0.0], [-4.04, 1.682, 42.102]], "species": ["Zn", "Zn", "Zn", "Zn", "Zn", "Zn", "Zn", "Zn", "Zn", "Zn", "Zn", "Zn", "Zn", "Zn", "Zn", "Zn", "Zn", "Zn", "Zn", "Zn", "Zn", "Zn", "Zn", "Zn", "Zn", "Zn", "Zn", "Zn", "Zn", "Zn", "Zn", "Zn", "Zn", "Zn", "Zn", "Zn", "Zn", "Zn", "Zn", "Zn", "Cd", "Cd", "Cd", "Cd", "Cd", "Cd", "Te", "Te", "Te", "Te", "Te", "Te", "Zn", "Zn", "Zn", "Zn", "Zn", "Zn", "Te", "Te", "Te", "Te", "Te", "Te", "Cd", "Cd", "Cd", "Cd", "Cd", "Cd", "Te", "Te", "Te", "Te", "Te", "Te", "Zn", "Zn", "Zn", "Zn", "Zn", "Zn", "Te", "Te", "Te", "Te", "Te", "Te", "Cd", "Cd", "Cd", "Cd", "Cd", "Cd", "Te", "Te", "Te", "Te", "Te", "Te", "Zn", "Zn", "Zn", "Zn", "Zn", "Zn", "Te", "Te", "Te", "Te", "Te", "Te", "Cd", "Cd", "Cd", "Cd", "Cd", "Cd", "Te", "Te", "Te", "Te", "Te", "Te", "Zn", "Zn", "Zn", "Zn", "Zn", "Zn", "Te", "Te", "Te", "Te", "Te", "Te", "Cd", "Cd", "Cd", "Cd", "Cd", "Cd", "Zn", "Zn", "Zn", "Zn", "Zn", "Zn", "Zn", "Zn", "Zn", "Zn", "Zn", "Zn", "Zn", "Zn", "Zn", "Zn", "Zn", "Zn", "Zn", "Zn", "Zn", "Zn", "Zn", "Zn", "Zn", "Zn", "Zn", "Zn", "Zn", "Zn", "Zn", "Zn", "Zn", "Zn", "Zn", "Zn", "Zn", "Zn", "Zn", "Zn", "Zn", "Zn", "Zn", "Zn", "Zn", "Zn", "Zn", "Zn", "Zn", "Zn", "Zn", "Zn", "Zn", "Zn", "Zn", "Zn", "Zn", "Zn", "Zn", "Zn", "Zn", "Zn", "Zn", "Zn", "Zn", "Zn", "Zn", "Zn", "Zn", "Zn", "Zn", "Zn", "Zn", "Zn", "Zn", "Zn", "Zn", "Zn", "Zn", "Zn"], "cartesian_positions_angstrom": [[0.176, 3.536, -15.926], [-0.258, 8.0, -15.915], [-0.677, 12.45, -15.8], [-3.825, 16.92, -15.821], [-5.584, 7.974, -15.779], [-1.798, 10.2, -15.655], [-1.372, 5.749, -15.737], [-2.238, 14.667, -15.706], [-6.029, 12.442, -15.758], [1.328, 5.743, -15.806], [-7.155, 10.203, -15.776], [-3.355, 12.44, -15.735], [-0.927, 1.287, -15.769], [0.878, 10.213, -15.804], [2.442, 7.983, -15.734], [-4.928, 14.68, -15.693], [-2.482, 3.519, -15.678], [-2.923, 7.977, -15.675], [-4.031, 5.743, -15.672], [-4.47, 10.206, -15.628], [-6.862, 7.265, -13.537], [-7.321, 11.717, -13.587], [-1.901, 11.69, -13.468], [-1.415, 7.188, -13.511], [1.192, 7.216, -13.529], [-0.983, 2.726, -13.498], [0.742, 11.666, -13.449], [-5.031, 16.149, -13.402], [0.134, 4.952, -13.511], [-0.29, 9.403, -13.462], [-4.151, 7.198, -13.361], [-6.118, 13.872, -13.313], [-8.368, 9.438, -13.435], [-5.65, 9.403, -13.297], [-0.745, 13.88, -13.319], [-2.524, 4.914, -13.206], [-4.586, 11.676, -13.346], [-3.448, 13.899, -13.339], [-2.967, 9.391, -13.223], [2.369, 9.411, -13.309], [-6.61, 11.055, -11.133], [2.282, 6.706, -11.114], [-2.203, 15.24, -11.083], [-2.26, 2.41, -11.117], [-2.318, 6.659, -11.057], [-2.277, 10.805, -10.983], [0.008, 6.708, -9.36], [0.023, 2.244, -9.38], [-4.448, 15.63, -9.315], [0.008, 11.154, -9.311], [-4.49, 11.16, -9.246], [-4.5, 6.678, -9.27], [-4.466, 4.438, -7.819], [-4.479, 8.924, -7.805], [-4.476, 13.431, -7.816], [-0.0, 0.028, -7.859], [0.008, 4.469, -7.87], [0.012, 8.914, -7.844], [-2.234, 13.403, -6.376], [-6.702, 8.936, -6.376], [2.234, 4.468, -6.376], [2.234, 8.936, -6.376], [-2.234, 4.468, -6.376], [-2.234, 8.936, -6.376], [-2.234, 11.169, -4.653], [-6.702, 6.702, -4.653], [-6.702, 11.169, -4.653], [2.234, 6.702, -4.653], [-2.234, 2.234, -4.653], [-2.234, 6.702, -4.653], [0.0, 11.169, -2.929], [-4.468, 6.702, -2.929], [-4.468, 11.169, -2.929], [-4.468, 15.637, -2.929], [0.0, 2.234, -2.929], [0.0, 6.702, -2.929], [-4.468, 4.468, -1.464], [-4.468, 8.936, -1.464], [-4.468, 13.403, -1.464], [0.0, 0.0, -1.464], [0.0, 4.468, -1.464], [0.0, 8.936, -1.464], [-2.234, 13.403, 0.0], [-6.702, 8.936, 0.0], [2.234, 4.468, 0.0], [2.234, 8.936, 0.0], [-2.234, 4.468, 0.0], [-2.234, 8.936, 0.0], [-2.234, 11.169, 1.724], [-6.702, 6.702, 1.724], [-6.702, 11.169, 1.724], [2.234, 6.702, 1.724], [-2.234, 2.234, 1.724], [-2.234, 6.702, 1.724], [0.0, 11.169, 3.447], [-4.468, 6.702, 3.447], [-4.468, 11.169, 3.447], [-4.468, 15.637, 3.447], [0.0, 2.234, 3.447], [0.0, 6.702, 3.447], [-4.468, 4.468, 4.912], [-4.468, 8.936, 4.912], [-4.468, 13.403, 4.912], [0.0, 0.0, 4.912], [0.0, 4.468, 4.912], [0.0, 8.936, 4.912], [-2.234, 13.403, 6.376], [-6.702, 8.936, 6.376], [2.234, 4.468, 6.376], [2.234, 8.936, 6.376], [-2.234, 4.468, 6.376], [-2.234, 8.936, 6.376], [-2.228, 11.169, 8.098], [-6.685, 6.702, 8.098], [-6.696, 11.168, 8.1], [2.221, 6.703, 8.103], [-2.223, 2.231, 8.101], [-2.222, 6.701, 8.101], [-4.454, 6.654, 9.817], [-4.459, 11.151, 9.812], [-4.464, 15.648, 9.803], [0.008, 2.219, 9.833], [0.008, 11.106, 9.819], [-0.001, 6.674, 9.851], [-4.459, 13.414, 11.241], [-4.444, 8.899, 11.262], [4.483, 8.924, 11.295], [0.026, 13.334, 11.266], [0.01, 4.438, 11.31], [-0.007, 8.899, 11.328], [-6.661, 8.904, 12.75], [-2.23, 13.342, 12.705], [-6.66, 13.352, 12.753], [2.25, 8.892, 12.781], [-2.263, 8.902, 12.804], [-2.236, 4.414, 12.779], [-6.15, 11.125, 14.495], [-1.875, 15.558, 14.439], [-2.788, 11.158, 14.5], [2.282, 6.627, 14.53], [-2.68, 6.632, 14.521], [2.1, 11.11, 14.56], [-4.396, 16.751, 16.777], [-4.609, 5.583, 16.527], [0.337, 10.033, 16.684], [-4.034, 12.322, 16.632], [-4.982, 10.011, 16.725], [0.732, 5.576, 16.744], [-0.397, 3.337, 16.798], [-7.726, 10.046, 16.763], [-0.804, 7.794, 16.773], [-3.522, 7.838, 16.806], [-5.485, 14.507, 16.853], [-1.274, 12.28, 16.773], [-3.121, 3.395, 16.852], [-2.833, 14.498, 16.839], [3.057, 10.0, 16.91], [-1.87, 5.532, 16.938], [-2.275, 9.978, 16.949], [1.83, 7.845, 16.899], [-6.707, 12.336, 16.902], [-6.199, 7.851, 16.868], [-5.091, 11.457, 18.972], [3.383, 6.996, 19.165], [-4.664, 6.972, 18.983], [0.238, 11.448, 19.09], [-1.53, 2.525, 19.185], [0.687, 6.982, 19.139], [1.147, 2.521, 19.2], [-1.989, 6.994, 19.187], [-2.439, 11.469, 19.162], [-2.883, 15.934, 19.17], [-1.325, 13.701, 19.077], [2.251, 4.777, 19.206], [-6.253, 9.253, 19.163], [1.802, 9.243, 19.194], [-3.111, 4.76, 19.194], [-0.856, 9.213, 19.209], [-3.56, 9.23, 19.205], [-0.404, 4.746, 19.244], [0.037, 0.289, 19.234], [-3.997, 13.699, 19.184], [-4.392, 16.745, 21.564], [-2.841, 14.52, 21.616], [-1.28, 12.284, 21.531], [0.275, 10.054, 21.499], [1.858, 7.808, 21.572], [-5.526, 14.511, 21.546], [-3.955, 12.285, 21.426], [-2.414, 10.062, 21.613], [-0.827, 7.808, 21.573], [0.743, 5.576, 21.547], [-6.628, 12.272, 21.628], [-5.088, 10.056, 21.404], [-3.516, 7.82, 21.48], [-1.962, 5.588, 21.604], [-0.38, 3.344, 21.596], [-7.743, 10.047, 21.623], [-6.184, 7.803, 21.537], [-4.645, 5.589, 21.363], [-3.071, 3.352, 21.54], [2.958, 10.052, 21.574], [-8.092, 8.822, 24.024], [-2.082, 15.54, 24.044], [-0.529, 13.311, 23.893], [1.055, 11.058, 23.893], [2.628, 8.818, 23.99], [-4.752, 15.533, 23.933], [-3.198, 13.298, 23.99], [-1.642, 11.075, 23.994], [-0.068, 8.832, 23.982], [1.507, 6.592, 23.969], [-5.877, 13.295, 24.01], [-4.313, 11.07, 23.759], [-2.753, 8.826, 23.982], [-1.182, 6.601, 23.994], [0.393, 4.357, 24.032], [-6.982, 11.065, 24.091], [-5.44, 8.836, 23.906], [-3.869, 6.593, 23.776], [-2.29, 4.354, 23.976], [-0.723, 2.124, 23.968]]}}, {"contact_face": "(10-10)", "contact_strains_percent": [4.4, -5.0], "area_angstrom2": 99.8, "formula": "Cd27Te40Zn114", "electron_barrier_eV": 0.49, "hole_barrier_eV": 0.99, "interface_energy_J_per_m2": 0.57, "rough_electron_barriers_at_the_semiconductors_upper_and_lower_faces_from_the_field_in_its_middle_eV": [0.54, 0.43], "k_mesh": [4, 4, 1], "largest_force_eV_per_angstrom": 0.023, "relaxation_settled": true, "thickest_mixed_layer_angstrom": 0.0, "contact_atoms": 94, "contact_atoms_over_3.6_angstrom_from_the_semiconductors": 58, "structure_from_the_learned_potential": {"lattice_angstrom": [[4.468, 8.936, 0.0], [-8.936, 4.468, 0.0], [0.093, -5.075, 41.532]], "species": ["Zn", "Zn", "Zn", "Zn", "Zn", "Zn", "Zn", "Zn", "Zn", "Zn", "Zn", "Zn", "Zn", "Zn", "Zn", "Zn", "Zn", "Zn", "Zn", "Zn", "Zn", "Zn", "Zn", "Zn", "Zn", "Zn", "Zn", "Zn", "Zn", "Zn", "Zn", "Cd", "Cd", "Cd", "Cd", "Cd", "Cd", "Te", "Te", "Te", "Te", "Te", "Zn", "Zn", "Zn", "Zn", "Zn", "Te", "Te", "Te", "Te", "Te", "Cd", "Cd", "Cd", "Cd", "Cd", "Te", "Te", "Te", "Te", "Te", "Zn", "Zn", "Zn", "Zn", "Zn", "Te", "Te", "Te", "Te", "Te", "Cd", "Cd", "Cd", "Cd", "Cd", "Te", "Te", "Te", "Te", "Te", "Zn", "Zn", "Zn", "Zn", "Zn", "Te", "Te", "Te", "Te", "Te", "Cd", "Cd", "Cd", "Cd", "Cd", "Te", "Te", "Te", "Te", "Te", "Zn", "Zn", "Zn", "Zn", "Zn", "Te", "Te", "Te", "Te", "Te", "Cd", "Cd", "Cd", "Cd", "Cd", "Cd", "Zn", "Zn", "Zn", "Zn", "Zn", "Zn", "Zn", "Zn", "Zn", "Zn", "Zn", "Zn", "Zn", "Zn", "Zn", "Zn", "Zn", "Zn", "Zn", "Zn", "Zn", "Zn", "Zn", "Zn", "Zn", "Zn", "Zn", "Zn", "Zn", "Zn", "Zn", "Zn", "Zn", "Zn", "Zn", "Zn", "Zn", "Zn", "Zn", "Zn", "Zn", "Zn", "Zn", "Zn", "Zn", "Zn", "Zn", "Zn", "Zn", "Zn", "Zn", "Zn", "Zn", "Zn", "Zn", "Zn", "Zn", "Zn", "Zn", "Zn", "Zn", "Zn", "Zn"], "cartesian_positions_angstrom": [[-0.309, 5.26, -15.734], [-2.548, 6.39, -15.715], [-4.803, 7.484, -15.667], [4.156, 8.625, -15.624], [-0.318, 10.873, -15.641], [-2.572, 11.94, -15.615], [1.905, 9.724, -15.636], [1.931, 4.165, -15.588], [-7.024, 5.78, -15.651], [1.875, 6.879, -15.653], [-4.779, 4.703, -15.694], [-4.777, 10.284, -15.664], [-0.358, 2.419, -15.64], [-2.549, 3.62, -15.601], [-0.308, 8.103, -15.544], [-2.538, 9.176, -15.551], [-1.186, 6.259, -13.467], [-3.468, 7.398, -13.405], [1.046, 2.442, -13.456], [3.332, 6.983, -13.503], [-5.482, 3.175, -13.451], [-1.125, 3.63, -13.361], [0.808, 10.439, -13.318], [-5.575, 5.816, -13.388], [-1.238, 0.844, -13.34], [-3.544, 10.042, -13.29], [0.987, 7.874, -13.237], [1.02, 5.143, -13.233], [-5.678, 8.547, -13.172], [-3.373, 4.627, -13.152], [-1.298, 8.928, -13.026], [-7.896, 4.103, -12.781], [-2.243, 2.35, -11.15], [-2.119, 10.907, -11.117], [-2.233, 6.838, -11.029], [2.25, 6.577, -11.063], [-6.711, 6.809, -11.03], [-4.431, 11.15, -9.339], [-0.036, 2.251, -9.321], [-4.434, 2.233, -9.309], [-4.476, 6.713, -9.295], [0.008, 6.7, -9.298], [-4.469, 4.464, -7.817], [-4.47, 8.953, -7.815], [0.001, -0.009, -7.844], [-0.001, 4.461, -7.814], [0.01, 8.94, -7.816], [-6.702, 4.468, -6.376], [2.234, 4.468, -6.376], [2.234, 8.936, -6.376], [-2.234, 4.468, -6.376], [-2.234, 8.936, -6.376], [-2.234, 11.169, -4.653], [-6.702, 6.702, -4.653], [2.234, 6.702, -4.653], [-2.234, 2.234, -4.653], [-2.234, 6.702, -4.653], [0.0, 11.169, -2.929], [-4.468, 6.702, -2.929], [-4.468, 11.169, -2.929], [0.0, 2.234, -2.929], [0.0, 6.702, -2.929], [-4.468, 4.468, -1.464], [-4.468, 8.936, -1.464], [0.0, 0.0, -1.464], [0.0, 4.468, -1.464], [0.0, 8.936, -1.464], [-6.702, 4.468, 0.0], [2.234, 4.468, 0.0], [2.234, 8.936, 0.0], [-2.234, 4.468, 0.0], [-2.234, 8.936, 0.0], [-2.234, 11.169, 1.724], [-6.702, 6.702, 1.724], [2.234, 6.702, 1.724], [-2.234, 2.234, 1.724], [-2.234, 6.702, 1.724], [0.0, 11.169, 3.447], [-4.468, 6.702, 3.447], [-4.468, 11.169, 3.447], [0.0, 2.234, 3.447], [0.0, 6.702, 3.447], [-4.468, 4.468, 4.912], [-4.468, 8.936, 4.912], [0.0, 0.0, 4.912], [0.0, 4.468, 4.912], [0.0, 8.936, 4.912], [-6.702, 4.468, 6.376], [2.234, 4.468, 6.376], [2.234, 8.936, 6.376], [-2.234, 4.468, 6.376], [-2.234, 8.936, 6.376], [-2.223, 11.17, 8.093], [-6.672, 6.705, 8.095], [2.235, 6.701, 8.096], [-2.217, 2.233, 8.098], [-2.236, 6.702, 8.088], [-0.008, 6.66, 9.816], [0.008, 11.158, 9.82], [-4.45, 6.748, 9.842], [0.027, 2.216, 9.827], [-4.463, 11.139, 9.826], [-4.437, 4.494, 11.23], [-0.049, 8.892, 11.249], [-4.451, 13.373, 11.248], [0.035, 4.437, 11.291], [-4.435, 8.954, 11.359], [2.208, 8.885, 12.684], [-2.23, 4.426, 12.743], [-6.666, 4.401, 12.712], [-6.7, 8.939, 12.824], [-2.187, 8.992, 12.85], [-2.851, 2.125, 14.379], [-2.175, 6.657, 14.476], [-6.797, 6.606, 14.449], [2.202, 6.753, 14.572], [-1.573, 11.255, 14.634], [-4.192, 11.81, 16.25], [-4.104, 3.572, 16.433], [2.52, 8.757, 16.557], [0.285, 4.007, 16.675], [0.15, 9.488, 16.622], [0.289, 1.246, 16.617], [-6.374, 4.599, 16.609], [-4.214, 6.199, 16.628], [0.283, 6.775, 16.689], [-1.944, 5.083, 16.797], [-4.282, 8.859, 16.794], [-1.866, 2.456, 16.857], [-2.005, 7.786, 16.906], [2.425, 5.491, 16.969], [-6.432, 7.34, 16.958], [-2.153, 10.338, 17.089], [-7.323, 5.535, 18.98], [-5.065, 4.47, 18.98], [-2.845, 3.358, 19.073], [-0.591, 2.24, 19.083], [1.617, 9.476, 18.979], [1.645, 6.743, 19.09], [-0.552, 10.701, 19.03], [-0.593, 7.814, 19.108], [-5.018, 10.153, 19.105], [-2.847, 6.122, 19.094], [3.856, 8.384, 19.023], [-2.87, 8.879, 19.184], [-2.828, 11.774, 19.12], [-0.6, 5.018, 19.141], [-5.077, 7.23, 19.153], [1.608, 3.879, 19.194], [-2.081, 2.065, 21.303], [0.171, 6.549, 21.325], [-4.308, 3.2, 21.294], [-2.071, 7.659, 21.354], [-6.521, 4.347, 21.292], [-4.308, 8.807, 21.362], [0.173, 0.978, 21.27], [2.406, 5.464, 21.349], [-2.072, 4.867, 21.372], [0.168, 9.368, 21.277], [-4.313, 5.96, 21.329], [-2.06, 10.485, 21.354], [-6.545, 7.097, 21.38], [-4.288, 11.612, 21.334], [0.153, 3.748, 21.41], [2.409, 8.255, 21.307], [-3.21, 2.608, 23.632], [-1.004, 7.005, 23.62], [-5.472, 3.667, 23.639], [-3.221, 8.156, 23.683], [-7.688, 4.799, 23.609], [-5.485, 9.234, 23.646], [-0.982, 1.463, 23.596], [1.249, 5.944, 23.666], [-3.223, 5.366, 23.67], [-0.996, 9.819, 23.626], [-5.462, 6.464, 23.653], [-3.222, 10.963, 23.68], [1.241, 3.12, 23.712], [3.457, 7.556, 23.636], [-1.004, 4.228, 23.732], [1.247, 8.719, 23.628]]}, "structure_relaxed_in_r2scan": {"lattice_angstrom": [[4.468, 8.936, 0.0], [-8.936, 4.468, 0.0], [0.154, -4.981, 41.322]], "species": ["Zn", "Zn", "Zn", "Zn", "Zn", "Zn", "Zn", "Zn", "Zn", "Zn", "Zn", "Zn", "Zn", "Zn", "Zn", "Zn", "Zn", "Zn", "Zn", "Zn", "Zn", "Zn", "Zn", "Zn", "Zn", "Zn", "Zn", "Zn", "Zn", "Zn", "Zn", "Cd", "Cd", "Cd", "Cd", "Cd", "Cd", "Te", "Te", "Te", "Te", "Te", "Zn", "Zn", "Zn", "Zn", "Zn", "Te", "Te", "Te", "Te", "Te", "Cd", "Cd", "Cd", "Cd", "Cd", "Te", "Te", "Te", "Te", "Te", "Zn", "Zn", "Zn", "Zn", "Zn", "Te", "Te", "Te", "Te", "Te", "Cd", "Cd", "Cd", "Cd", "Cd", "Te", "Te", "Te", "Te", "Te", "Zn", "Zn", "Zn", "Zn", "Zn", "Te", "Te", "Te", "Te", "Te", "Cd", "Cd", "Cd", "Cd", "Cd", "Te", "Te", "Te", "Te", "Te", "Zn", "Zn", "Zn", "Zn", "Zn", "Te", "Te", "Te", "Te", "Te", "Cd", "Cd", "Cd", "Cd", "Cd", "Cd", "Zn", "Zn", "Zn", "Zn", "Zn", "Zn", "Zn", "Zn", "Zn", "Zn", "Zn", "Zn", "Zn", "Zn", "Zn", "Zn", "Zn", "Zn", "Zn", "Zn", "Zn", "Zn", "Zn", "Zn", "Zn", "Zn", "Zn", "Zn", "Zn", "Zn", "Zn", "Zn", "Zn", "Zn", "Zn", "Zn", "Zn", "Zn", "Zn", "Zn", "Zn", "Zn", "Zn", "Zn", "Zn", "Zn", "Zn", "Zn", "Zn", "Zn", "Zn", "Zn", "Zn", "Zn", "Zn", "Zn", "Zn", "Zn", "Zn", "Zn", "Zn", "Zn", "Zn"], "cartesian_positions_angstrom": [[-0.327, 5.237, -15.65], [-2.565, 6.369, -15.648], [-4.831, 7.45, -15.623], [4.142, 8.607, -15.522], [-0.342, 10.838, -15.561], [-2.583, 11.928, -15.509], [1.893, 9.721, -15.563], [1.914, 4.156, -15.563], [-7.045, 5.764, -15.609], [1.872, 6.889, -15.582], [-4.784, 4.689, -15.641], [-4.804, 10.243, -15.596], [-0.387, 2.4, -15.58], [-2.57, 3.592, -15.574], [-0.34, 8.063, -15.493], [-2.537, 9.195, -15.499], [-1.185, 6.271, -13.438], [-3.466, 7.413, -13.42], [1.051, 2.483, -13.449], [3.34, 6.991, -13.465], [-5.436, 3.208, -13.427], [-1.129, 3.651, -13.386], [0.79, 10.431, -13.268], [-5.579, 5.836, -13.407], [-1.262, 0.803, -13.292], [-3.556, 10.047, -13.27], [0.984, 7.866, -13.255], [1.009, 5.155, -13.273], [-5.669, 8.588, -13.245], [-3.355, 4.69, -13.256], [-1.301, 8.926, -13.055], [-7.87, 4.099, -12.826], [-2.212, 2.36, -11.18], [-2.08, 10.883, -11.169], [-2.22, 6.906, -11.029], [2.224, 6.423, -11.09], [-6.686, 6.785, -11.058], [-4.425, 11.146, -9.377], [-0.014, 2.255, -9.332], [-4.417, 2.246, -9.326], [-4.465, 6.722, -9.302], [0.015, 6.701, -9.292], [-4.472, 4.461, -7.837], [-4.471, 8.977, -7.838], [-0.004, -0.022, -7.872], [-0.005, 4.46, -7.827], [0.013, 8.957, -7.836], [-6.702, 4.468, -6.376], [2.234, 4.468, -6.376], [2.234, 8.936, -6.376], [-2.234, 4.468, -6.376], [-2.234, 8.936, -6.376], [-2.234, 11.169, -4.653], [-6.702, 6.702, -4.653], [2.234, 6.702, -4.653], [-2.234, 2.234, -4.653], [-2.234, 6.702, -4.653], [0.0, 11.169, -2.929], [-4.468, 6.702, -2.929], [-4.468, 11.169, -2.929], [0.0, 2.234, -2.929], [0.0, 6.702, -2.929], [-4.468, 4.468, -1.464], [-4.468, 8.936, -1.464], [0.0, 0.0, -1.464], [0.0, 4.468, -1.464], [0.0, 8.936, -1.464], [-6.702, 4.468, 0.0], [2.234, 4.468, 0.0], [2.234, 8.936, 0.0], [-2.234, 4.468, 0.0], [-2.234, 8.936, 0.0], [-2.234, 11.169, 1.724], [-6.702, 6.702, 1.724], [2.234, 6.702, 1.724], [-2.234, 2.234, 1.724], [-2.234, 6.702, 1.724], [0.0, 11.169, 3.447], [-4.468, 6.702, 3.447], [-4.468, 11.169, 3.447], [0.0, 2.234, 3.447], [0.0, 6.702, 3.447], [-4.468, 4.468, 4.912], [-4.468, 8.936, 4.912], [0.0, 0.0, 4.912], [0.0, 4.468, 4.912], [0.0, 8.936, 4.912], [-6.702, 4.468, 6.376], [2.234, 4.468, 6.376], [2.234, 8.936, 6.376], [-2.234, 4.468, 6.376], [-2.234, 8.936, 6.376], [-2.233, 11.17, 8.116], [-6.683, 6.703, 8.112], [2.233, 6.701, 8.112], [-2.234, 2.234, 8.114], [-2.238, 6.7, 8.106], [-0.007, 6.668, 9.833], [0.002, 11.169, 9.841], [-4.456, 6.758, 9.854], [0.014, 2.234, 9.839], [-4.473, 11.153, 9.852], [-4.429, 4.514, 11.273], [-0.062, 8.897, 11.288], [-4.48, 13.401, 11.286], [0.032, 4.451, 11.336], [-4.437, 8.961, 11.401], [2.186, 8.915, 12.734], [-2.222, 4.413, 12.787], [-6.682, 4.413, 12.727], [-6.696, 8.951, 12.874], [-2.196, 8.999, 12.882], [-3.054, 2.129, 14.438], [-2.102, 6.645, 14.511], [-6.718, 6.586, 14.499], [2.216, 6.787, 14.631], [-1.539, 11.304, 14.674], [-4.201, 11.78, 16.261], [-4.119, 3.542, 16.566], [2.531, 8.764, 16.622], [0.27, 3.971, 16.832], [0.144, 9.394, 16.76], [0.294, 1.235, 16.733], [-6.404, 4.545, 16.743], [-4.238, 6.155, 16.75], [0.25, 6.7, 16.733], [-1.951, 5.066, 16.854], [-4.305, 8.811, 16.864], [-1.852, 2.454, 16.851], [-2.033, 7.734, 16.937], [2.415, 5.452, 16.965], [-6.45, 7.306, 16.988], [-2.171, 10.278, 17.052], [-7.323, 5.532, 19.042], [-5.074, 4.428, 19.009], [-2.874, 3.286, 19.052], [-0.622, 2.183, 19.108], [1.609, 9.448, 18.987], [1.635, 6.717, 19.062], [-0.576, 10.651, 18.994], [-0.609, 7.764, 19.087], [-5.021, 10.141, 19.063], [-2.863, 6.08, 19.105], [3.852, 8.356, 18.977], [-2.878, 8.859, 19.161], [-2.835, 11.758, 19.065], [-0.633, 4.964, 19.139], [-5.08, 7.22, 19.146], [1.591, 3.872, 19.176], [-2.083, 2.063, 21.27], [0.18, 6.56, 21.269], [-4.3, 3.224, 21.246], [-2.046, 7.7, 21.298], [-6.507, 4.374, 21.249], [-4.278, 8.851, 21.307], [0.175, 0.979, 21.253], [2.418, 5.477, 21.267], [-2.07, 4.879, 21.311], [0.176, 9.379, 21.207], [-4.295, 6.001, 21.29], [-2.042, 10.518, 21.251], [-6.516, 7.151, 21.328], [-4.264, 11.646, 21.264], [0.151, 3.746, 21.35], [2.419, 8.259, 21.226], [-3.2, 2.63, 23.532], [-0.982, 7.043, 23.541], [-5.471, 3.66, 23.519], [-3.22, 8.146, 23.589], [-7.671, 4.824, 23.521], [-5.465, 9.252, 23.551], [-0.959, 1.507, 23.532], [1.265, 5.963, 23.553], [-3.204, 5.393, 23.571], [-1.0, 9.801, 23.498], [-5.449, 6.482, 23.566], [-3.22, 10.958, 23.558], [1.263, 3.161, 23.606], [3.474, 7.59, 23.517], [-0.981, 4.268, 23.609], [1.272, 8.752, 23.496]]}}], "notes_on_the_results": {"notes": ["the learned potential has this contact's own cell up to 12% from r²SCAN's, so its choice of cells is less sure", "along (001) this ordered alloy is a stack of pure planes, and the search tried only three of each face's four endings, so which parent compound's layer meets the contact, and a surplus of up to a plane, may come from that limit or from only a slight preference"]}, "run_times": ["structure search with the learned potential PET-MAD, 6 runs (181 to 242 atoms): 719 to 1,374 s each on 16 vCPUs (AMD EPYC, Intel Xeon).", "r²SCAN relaxation in our DFT code, 4 runs (181 to 242 atoms): 206 to 527 s each on 60 vCPUs (AMD EPYC, Intel Xeon).", "r²SCAN single point in our DFT code (242 atoms): 1,202 s on 60 vCPUs (AMD EPYC).", "r²SCAN single point in our DFT code, 3 runs (181 to 222 atoms): 219 to 416 s each on 60 vCPUs (AMD EPYC, Intel Xeon).", "r²SCAN relaxation of the bulk contact, strained and unstrained, in our DFT code, 3 runs (2 atoms): 146 to 2,119 s each on 4 vCPUs (AMD EPYC, Intel Xeon).", "r²SCAN relaxation of the bulk contact, strained and unstrained, in our DFT code, with no result as it ran out of memory: 162 s on 4 vCPUs (AMD EPYC).", "r²SCAN relaxation of the bulk contact, strained and unstrained, in our DFT code (2 atoms): 259 s on 16 vCPUs (Intel Xeon)."]}